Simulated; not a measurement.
{"formula": "Rb3VF6", "space_group": "C2/m", "property": "infrared spectrum", "method": {"name": "r²SCAN+U (U = 1 eV on V), from the harmonic vibrations at Γ and the Born charges, with those charges from Berry phases, and with the electronic permittivity in HSE06", "program": "dft", "known_error": "In our tests of r²SCAN on 200 measured infrared and Raman lines of 41 crystals, half of the frequencies were within 1.6% and nine in ten within 7%, soft ones worst, but no intensity was compared with a measurement; none of those tests was on a magnet."}, "notes": ["In our tests HSE06's electronic permittivity was 5% below the measured one in MnO, and 7 to 25% below PBEsol+U's in four oxides.", "By symmetry, the optical modes are 7Ag + 5Bg, seen in Raman spectra alone; and 6Au + 9Bu, seen in infrared spectra alone.", "Only a few kinds of bond are examined in naming a mode's motion, so it may also stretch others.", "The lines are at their harmonic, transverse frequencies. Stability away from Γ wasn't calculated. Intensities are areas, averaged over directions and for a mole of the formula as it's written. A relative one has the largest as 100, and is null where symmetry forbids the line. Brackets give the direction of the field that is absorbed. Only the main shares of the kinetic energy are given.", "The remaining notes are on the crystal's structure and ground state.", "In our tests on five chlorides and bromides, the gap in r²SCAN with a U was up to 1.5 eV too narrow. We have tested no fluoride, whose gap may be several eV too narrow.", "r²SCAN+U can choose the wrong magnetic order, or give one to a crystal that really has none.", "With a U, an order of the d orbitals can distort a crystal far more than it really does."], "caution": "Some of these results are doubtful; see the notes after them.", "structure": {"cell": {"a": 10.83, "b": 6.266, "c": 6.544, "beta": 123.47}, "sites": [["Rb", "2a", 0, 0, 0], ["Rb", "4i", 0.2405, 0, 0.732], ["V", "2d", 0, 0.5, 0.5], ["F", "4i", 0.2973, 0, 0.2128], ["F", "8j", 0.0514, 0.2805, 0.3477]], "relaxed_in": "r²SCAN+U (U = 1 eV on V)", "starting_structure": "a calculated one from the Materials Cloud three-dimensional crystals database, as copied in the data set Massive Atomic Diversity"}, "values": {"infrared_active_lines": 15, "strongest_line_cm-1": 477, "its_intensity_km_per_mol": 540, "total_intensity_km_per_mol": 2109, "highest_polar_longitudinal_frequency_cm-1": 562, "lines": [{"frequency_cm-1": 37, "symmetry": "Bg", "relative_intensity": null, "raman_active": true, "kinetic_energy": "F 72%, Rb 28%", "motion": "turns VF₆ groups"}, {"frequency_cm-1": 60, "symmetry": "Bg", "relative_intensity": null, "raman_active": true, "kinetic_energy": "F 69%, Rb 31%", "motion": "turns VF₆ groups"}, {"frequency_cm-1": 74, "symmetry": "Ag", "relative_intensity": null, "raman_active": true, "kinetic_energy": "Rb 98%"}, {"frequency_cm-1": 76, "symmetry": "Au (∥ b)", "relative_intensity": 7, "raman_active": false, "kinetic_energy": "Rb 79%, F 17%"}, {"frequency_cm-1": 83, "symmetry": "Bu (⊥ b)", "relative_intensity": 8, "raman_active": false, "kinetic_energy": "Rb 81%"}, {"frequency_cm-1": 89, "symmetry": "Ag", "relative_intensity": null, "raman_active": true, "kinetic_energy": "Rb 100%"}, {"frequency_cm-1": 97, "symmetry": "Bu (⊥ b)", "relative_intensity": 4, "raman_active": false, "kinetic_energy": "Rb 86%"}, {"frequency_cm-1": 98, "symmetry": "Bg", "relative_intensity": null, "raman_active": true, "kinetic_energy": "F 59%, Rb 41%", "motion": "turns VF₆ groups"}, {"frequency_cm-1": 110, "symmetry": "Ag", "relative_intensity": null, "raman_active": true, "kinetic_energy": "F 98%", "motion": "turns VF₆ groups"}, {"frequency_cm-1": 113, "symmetry": "Au (∥ b)", "relative_intensity": 19, "raman_active": false, "kinetic_energy": "Rb 50%, F 42%"}, {"frequency_cm-1": 113, "symmetry": "Bu (⊥ b)", "relative_intensity": 17, "raman_active": false, "kinetic_energy": "Rb 54%, F 37%"}, {"frequency_cm-1": 139, "symmetry": "Bu (⊥ b)", "relative_intensity": 22, "raman_active": false, "kinetic_energy": "Rb 49%, F 39%"}, {"frequency_cm-1": 171, "symmetry": "Au (∥ b)", "relative_intensity": 1, "raman_active": false, "kinetic_energy": "F 96%", "motion": "bends VF₆ groups"}, {"frequency_cm-1": 180, "symmetry": "Bu (⊥ b)", "relative_intensity": 3, "raman_active": false, "kinetic_energy": "F 96%", "motion": "bends VF₆ groups"}, {"frequency_cm-1": 181, "symmetry": "Au (∥ b)", "relative_intensity": 0, "raman_active": false, "kinetic_energy": "F 95%", "motion": "bends VF₆ groups"}, {"frequency_cm-1": 230, "symmetry": "Ag", "relative_intensity": null, "raman_active": true, "kinetic_energy": "F 100%", "motion": "bends VF₆ groups"}, {"frequency_cm-1": 230, "symmetry": "Bg", "relative_intensity": null, "raman_active": true, "kinetic_energy": "F 100%", "motion": "bends VF₆ groups"}, {"frequency_cm-1": 246, "symmetry": "Ag", "relative_intensity": null, "raman_active": true, "kinetic_energy": "F 100%", "motion": "bends VF₆ groups"}, {"frequency_cm-1": 273, "symmetry": "Bu (⊥ b)", "relative_intensity": 7, "raman_active": false, "kinetic_energy": "F 73%, V 25%", "motion": "bends VF₆ groups"}, {"frequency_cm-1": 274, "symmetry": "Au (∥ b)", "relative_intensity": 2, "raman_active": false, "kinetic_energy": "F 71%, V 27%", "motion": "bends VF₆ groups"}, {"frequency_cm-1": 278, "symmetry": "Bu (⊥ b)", "relative_intensity": 4, "raman_active": false, "kinetic_energy": "F 71%, V 27%", "motion": "bends VF₆ groups"}, {"frequency_cm-1": 328, "symmetry": "Bg", "relative_intensity": null, "raman_active": true, "kinetic_energy": "F 100%", "motion": "stretches V–F antisymmetrically"}, {"frequency_cm-1": 347, "symmetry": "Ag", "relative_intensity": null, "raman_active": true, "kinetic_energy": "F 100%", "motion": "stretches V–F antisymmetrically"}, {"frequency_cm-1": 477, "symmetry": "Bu (⊥ b)", "relative_intensity": 100, "raman_active": false, "kinetic_energy": "F 54%, V 46%", "motion": "stretches V–F antisymmetrically"}, {"frequency_cm-1": 485, "symmetry": "Bu (⊥ b)", "relative_intensity": 96, "raman_active": false, "kinetic_energy": "F 54%, V 45%", "motion": "stretches V–F antisymmetrically"}, {"frequency_cm-1": 490, "symmetry": "Au (∥ b)", "relative_intensity": 99, "raman_active": false, "kinetic_energy": "F 52%, V 48%", "motion": "stretches V–F antisymmetrically"}, {"frequency_cm-1": 521, "symmetry": "Ag", "relative_intensity": null, "raman_active": true, "kinetic_energy": "F 100%", "motion": "stretches V–F symmetrically"}]}, "ground_state": {"method": "r²SCAN+U", "program": "dft", "energy_above_hull_meV_per_atom": 0, "magnetic_order": "ferromagnetic", "kind_of_order_is_decided_in_this_method": false}, "notes_on_the_results": {"notes": ["The second strongest line, at 490 cm⁻¹, is 99% as strong as the strongest, so a small error could make them change places.", "The Born charges, as means over directions and each element's atoms, are 1.25 for Rb, 3.11 for V and −1.14 for F. A line's dipole needn't follow from the mean Born charges, since their principal values run from −1.80 to −0.78 for F.", "The remaining notes are on the crystal's structure and ground state.", "The crystal's relaxation moved far from the starting structure.", "The crystal's relaxation began in space group Fm-3m with 10 atoms in the primitive cell, and didn't keep that symmetry.", "The magnetic order is undecided, since the lowest states are too close to rank with confidence."]}, "run_times": {"this_property": ["r²SCAN+U finite-difference Γ-point phonons with their ground state (10 atoms, 84 k-points, spin-polarised): 2.4 min on 16 vCPUs (AMD EPYC).", "r²SCAN+U single point with Berry-phase polarisation, 7 runs (10 atoms, 5×5×5 k-mesh, spin-polarised): 25 to 44 s each on 4 vCPUs (AMD EPYC), summing to 4.3 min.", "r²SCAN+U single point with Berry-phase polarisation, 12 runs (10 atoms, 5×5×5 k-mesh, spin-polarised): 12 to 22 s each on 16 vCPUs (AMD EPYC), summing to 3.7 min.", "HSE06 single point (10 atoms, 24 k-points, spin-polarised): 78 s on 16 vCPUs (AMD EPYC).", "HSE06 DFPT permittivity and Born charges with their ground state (10 atoms, 24 k-points, further k-points of its own for the field's response, spin-polarised): 1.8 min on 16 vCPUs (AMD EPYC).", "Together these used 2.8 vCPU-hours."]}}